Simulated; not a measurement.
{"film": "amorphous InGaZnO₄", "defect": "one added H", "method": "Plane-wave PAW DFT in VASP 6.6.1, with the potentials In_d, Ga_d_GW, Zn, O and H, at 450 eV, in a periodic amorphous cell of about 72 metal atoms, made self-consistent at the one k-point (¼, ¼, ¼). Each run begins with a rough one in PBEsol, which in a charged cell gives a BRMIX warning, as it starts from neutral atoms. Every run is a single point at a structure that r²SCAN relaxed in our DFT code, in a cell that a learned potential had quenched. A defect's structure is a minimum from a search about one site. It needn't be the lowest there, nor its charge the stable one. The cell has one defect for about 100 O, and a uniform background cancels any charge. Its O are matched to the perfect film's by the least movement, which also names any vacant site, and a distance from the defect is from the nearest of that site and its H. r²SCAN and LAK are meta-GGAs, and HSE06 is a screened hybrid. A quadrupole coupling, as NMR sees it, is C_Q = eQV_zz/h, where V_zz is the largest principal value in size of the electric field gradient at the nucleus, with the atoms at rest and no spin. η is that tensor's asymmetry, from 0 to 1, and near 1 the sign of C_Q means little. Q is 2.85783 for ²H, −25.58 for ¹⁷O, 772 for ¹¹⁵In, 107 for ⁷¹Ga and 122 for ⁶⁷Zn, in mb (Pyykkö, Mol. Phys. 116, 1328, 2018), the last good to 8%. The cores are frozen, so their polarisation is left out. The atoms described are any H, any hydroxyl's O, the nearest metal to any H on metal and, where electrons are trapped, the nearby metal or pair of metals whose spheres gain most s electrons in r²SCAN. Beside an H, those must also match the metals that hold the electrons in our DFT code. If that leaves no O or no metal, the most changed one is added, which is that within 4 Å whose 1s level the defect moves most, up or down. In, Ga and Zn count as bonded to O within 2.65, 2.35 and 2.5 Å, and to H within 2.45, 2.2 and 2.25, and H to O within 1.3.", "film's_making": "The film is modelled by 8 cubic, periodic and stoichiometric cells of 168 atoms, with no surface and no hydrogen of their own. A learned potential cooled each from a melt, at 10 K/ps from 1,900 to 700 K, at no pressure. r²SCAN relaxed the cells to zero pressure, though a cube keeps a shear stress of about 1 GPa, and aged them: it put a vacancy (neutral, and +2) or a proton at each O, or a hydride beside each metal atom, relaxed, undid that and relaxed again, and kept any form that was over 0.04 eV lower with no O–O or metal–metal bond. A wider search can still find lower ones. A sputtered or ALD film isn't made so, and its structure may differ.", "known_errors": "Against PySCF's r²SCAN with all electrons in 11 small molecules, the gradients at In, Ga and Zn were on average 10 to 12% too small with the usual potentials, and 2 to 4% with semicore ones, which free the next s and p shells. With either they were about 4% too small at O, and 3% too large at H. In four cells of amorphous InGaZnO₄, semicore potentials raised In's by 10%, Ga's by 9% and Zn's by 4%. No value here is corrected for that. In five defects' cells with the usual potentials, a cutoff of 600 eV or four k-points moved an element's in r²SCAN by under 1% on average. No larger cell was tried, and no second code has repeated a film.", "lab_check": "Against seven measured couplings of Zn, Ga and O in crystalline oxides and hydroxides, r²SCAN's median miss was 20%, which misses our bar of 15%, LAK's 20% and HSE06's 18%. r²SCAN's were 20 to 26% too small at three Ga, 43% at the one Zn, and up to 17% too large at three O. With semicore potentials, which we tried afterwards, its median miss was 18%. We found none at In or H, or in a film.", "series": "Quadrupole couplings: added H atoms in amorphous InGaZnO₄", "cell": {"name": "cell 3, site 113", "atoms_with_no_defect": "In24 Ga24 Zn24 O96", "side_Å": 12.92, "film's_density_g/cm³": 5.84}, "charge": "−1", "hydrogen_is": "H on metal", "atoms_within_4_Å_of_the_defect_or_described_below,_by_their_numbers_in_this_cell,_xyz_in_Å": "H 168: 0.00 0.00 0.00; In 7: -1.49 -0.01 1.03; In 4: 1.28 -1.54 -0.26; O 110: 2.41 -0.28 0.96; O 73: -1.05 2.40 -0.67; O 155: -0.29 -2.21 -1.56; O 113: -2.66 -0.36 -0.95; O 158: -0.48 -0.20 2.86; O 133: -1.77 -2.12 0.93; Ga 40: -1.98 -2.10 -0.94; Ga 37: 0.46 3.01 0.13; In 10: 1.32 1.23 -2.48; O 77: 2.03 -0.80 -2.17; O 167: 1.93 2.27 -0.83; O 85: -0.49 0.55 -3.10; O 121: 0.32 2.54 1.90; O 143: 1.01 -2.56 1.74; In 6: 1.59 -0.52 2.84; O 102: -2.61 1.66 1.69; Zn 62: 3.35 1.23 0.22; Zn 65: -1.32 2.29 -2.71; Ga 41: -0.66 -3.43 1.59", "about_this_form": ["This form came from a search for H on metal, which usually isn't the lowest at this charge: in r²SCAN a hydroxyl beside a metal–metal bond is often lower.", "The film doesn't go back once this defect is undone, so its changes include a lasting rearrangement."], "nuclei": [{"nucleus": "²H of atom 168", "is": "an H on metal", "neighbours_(and_how_many_O_each_metal_has)": "In at 1.81 Å (4 O), In at 2.02 Å (5 O); nearest O at 2.61 and 2.71 Å", "C_Q_MHz": {"r²SCAN": 0.056, "LAK": 0.058, "HSE06": 0.057}, "η": {"r²SCAN": 0.35, "LAK": 0.35, "HSE06": 0.36}}, {"nucleus": "¹⁷O of atom 155", "is": "the most changed O within 4 Å", "neighbours_(and_how_many_O_each_metal_has)": "Ga at 1.81 Å (4 O), In at 2.06 Å (5 O), In at 2.14 Å (5 O)", "from_the_defect_Å": 2.72, "in_the_perfect_film": "Ga at 1.80 Å (4 O), In at 2.08 Å (5 O), In at 2.12 Å (5 O)", "moved_from_there_Å": 0.34, "in_the_perfect_film_in_r²SCAN": {"C_Q_MHz": 6.27, "η": 0.4}, "C_Q_MHz": {"r²SCAN": 6.1, "LAK": 5.68, "HSE06": 6.31}, "η": {"r²SCAN": 0.48, "LAK": 0.48, "HSE06": 0.49}}, {"nucleus": "¹¹⁵In of atom 7", "is": "the nearest metal to an H on metal", "neighbours": "O at 2.10, 2.11, 2.13 and 2.33 Å; H at 1.81 Å; nearest metal Ga at 2.91 Å", "from_the_defect_Å": 1.81, "in_the_perfect_film": "O at 2.07, 2.12, 2.12, 2.21 and 2.24 Å; nearest metal Ga at 3.03 Å", "moved_from_there_Å": 1.85, "in_the_perfect_film_in_r²SCAN": {"C_Q_MHz": 281, "η": 0.21}, "C_Q_MHz": {"r²SCAN": -169, "LAK": -168, "HSE06": -176}, "η": {"r²SCAN": 0.54, "LAK": 0.52, "HSE06": 0.55}}], "other_atoms_within_4_Å": {"columns": "the atom (and its neighbours), its distance from the defect in Å, C_Q in MHz in the perfect film in r²SCAN, the same here in r²SCAN, LAK and HSE06, and η here in r²SCAN", "rows": ["In 4 (5 O and 1 H, was 5 O) 2.02 -280 -194 -192 -205 0.88", "O 110 (In2Zn) 2.61 5.59 5.47 5.00 5.73 0.45", "O 73 (InGaZn) 2.71 4.97 4.59 4.31 4.74 0.96", "O 113 (InGa2) 2.85 4.11 5.31 4.90 5.54 0.48", "O 158 (In2Ga) 2.90 3.69 4.95 4.60 5.18 0.24", "O 133 (InGa2) 2.91 5.44 4.53 4.22 4.67 0.81", "Ga 40 (4 O) 3.03 16.4 16.2 16.3 16.8 0.69", "Ga 37 (4 O) 3.05 21.0 20.1 20.0 20.9 0.70", "In 10 (5 O) 3.07 233 -212 -211 -226 0.96", "O 77 (In3Zn) 3.08 -1.61 -1.84 -1.76 -1.86 0.55", "O 167 (In2GaZn) 3.10 -2.24 -2.26 -2.15 -2.35 0.62", "O 85 (InGaZn) 3.19 4.53 3.94 3.71 4.06 0.65", "O 121 (InGa2) 3.19 5.84 5.30 4.94 5.52 0.29", "O 143 (In3Ga) 3.26 2.66 2.60 2.45 2.67 0.79", "In 6 (5 O) 3.30 156 -246 -245 -263 0.50", "O 102 (In3Zn) 3.52 1.67 1.58 1.57 1.65 0.57", "Zn 62 (4 O) 3.57 13.2 16.0 16.2 16.5 0.30", "Zn 65 (5 O) 3.78 25.9 -20.3 -20.7 -21.1 0.70", "Ga 41 (4 O) 3.84 6.3 8.4 8.4 8.8 0.78"]}, "run_times": ["r²SCAN ground state, with core levels and field gradients, in VASP, 2 runs (168 to 169 atoms): 440 to 625 s each on 16 vCPUs (AMD EPYC, Intel Xeon).", "LAK ground state, with core levels and field gradients, in VASP (169 atoms): 819 s on 16 vCPUs (AMD EPYC).", "HSE06 ground state, with core levels and field gradients, in VASP (169 atoms): 4,504 s on 16 vCPUs (AMD EPYC)."]}